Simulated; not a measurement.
{"formula": "BaYAgSeS2", "space_group": "Cmcm", "property": "lattice thermal conductivity", "of": {"temperature_K": 300}, "method": {"name": "harmonic phonons by finite displacements in r²SCAN+rVV10", "program": "Our DFT code for the forces and phonopy 4.13 for the interpolation, with our own scripts for the force constants and sums", "known_error": "In our tests of r²SCAN, 11 of 136 crystals with a measured structure had an imaginary mode, and in 7 crystals whose lowest mode was at 20i to 73i cm⁻¹, VASP's lay within 9 cm⁻¹ of it."}, "notes": ["Wavevectors q are in the reciprocal axes of the conventional cell. After ≡ comes the shortest equivalent one.", "The remaining notes are on the crystal's structure and ground state.", "r²SCAN+rVV10 puts Cu's and Ag's filled d levels too high, so such a compound's gap is typically 0.6 to 1.1 eV too narrow, and can close."], "structure": {"cell": {"a": 4.138, "b": 13.875, "c": 10.542}, "sites": [["Ag", "4c", 0, 0.4679, 0.25], ["Ba", "4c", 0, 0.7575, 0.25], ["Y", "4a", 0, 0, 0], ["Se", "4c", 0, 0.0836, 0.25], ["S", "8f", 0, 0.3688, 0.0524]], "relaxed_in": "r²SCAN+rVV10", "starting_structure": "a calculated one from the Open Quantum Materials Database"}, "values": {"conductivity_W_per_m_K": null}, "ground_state": {"method": "r²SCAN+rVV10", "program": "our DFT code", "energy_above_hull_meV_per_atom": 40, "magnetic_order": "none"}, "notes_on_the_results": {"notes": ["No conductivity was calculated, since the Boltzmann equation needs every phonon to be real.", "There are imaginary modes at 1 of the 6 wavevectors that were calculated. The lowest calculated mode is 17i cm⁻¹ at the zone-boundary point q = (1, 0, 0) ≡ (0, 1, 0). It has 35% of its kinetic energy on Ba, 20% on Y, 17% on Ag, 14% on S and 14% on Se, and moves the atoms mostly along c. So the crystal would probably distort at 0 K, unless zero-point motion prevents it. Heat can make such a structure stable, which harmonic phonons can't show."]}, "run_times": {"this_property": ["Our DFT code, r²SCAN+rVV10 single point (12 atoms, 96 k-points): 23 s on 4 vCPUs (AMD EPYC).", "Our DFT code, r²SCAN+rVV10 single point, 56 runs: from 8 s (12 atoms, 96 k-points) to 34 s (24 atoms, 48 k-points) on 16 vCPUs (AMD EPYC), summing to 20 min.", "Our DFT code, r²SCAN DFPT permittivity and Born charges with their ground state (12 atoms, 81 k-points, further k-points of its own for the field's response): 36 s on 16 vCPUs (AMD EPYC).", "phonopy, phonon spectrum and thermal properties from given force constants (12 atoms): 3 s on 4 vCPUs (AMD EPYC).", "phonopy, phonon density of states from given force constants (12 atoms): 2 s on 4 vCPUs (AMD EPYC).", "Together these used 5.4 vCPU-hours."]}}